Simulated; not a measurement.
{"formula": "Nb2Ir9Cu", "space_group": "P4/mmm", "property": "optical response and colour of a metal", "method": {"name": "r²SCAN", "program": "dft", "known_error": "In our tests on 21 metals, its reflectance near 633 nm missed the measured one by 4 percentage points in the median, but by 19 to 28 in copper, TiN and AuAl₂, and in an earlier test by 38 in VN."}, "notes": ["The spectrum is that of independent particles, without local fields or spin–orbit coupling. The free electrons' damping isn't calculated, but taken as 0.1 eV. The transitions between bands are smeared by 0.1 eV, and their lifetimes, which would smooth peaks and dips, are left out.", "A reflectance is a flat surface's at normal incidence, and the colour is that of its mirror reflection in daylight. They and ε are means over polarisations. The film is free-standing and has that mean ε, and the sunlight is AM1.5G. The sphere is far smaller than the wavelength, and a value for a range is a mean over photon energy. The dip is the lowest clear local minimum from 390 to 750 nm, and its place is only rough.", "The lowest plasmon is taken as the first energy at which ε₁ rises through zero with an ε₂ under 2, or under 5 if that zero is sharp. The strongest peak of energy loss can lie far higher. Over 8 eV ε₁ often grazes zero, so the plasmon can be many eV wide, and another zero could have counted. Its energy hasn't been tested against measurement."], "values": {"unscreened_plasma_energy_of_free_electrons_eV": 4.93, "least_unscreened_plasma_energy_over_polarisations_eV": 3.82, "polarisation_of_plasmon_and_onset": "across c", "lowest_plasmon_eV": 13.63, "interband_onset_eV": null, "reflectance_percent": {"450 nm": 66, "550 nm": 61, "633 nm": 62, "650 nm": 62}, "permittivity_at_633_nm": {"ε1": 3.4, "ε2": 37}, "dip_in_reflectance": {"wavelength_nm": 560, "reflectance_percent": 61}, "interband_ε2": {"0.5 eV": 101, "0.75 eV": 57, "1 eV": 47, "1.25 eV": 51, "1.5 eV": 42, "2 eV": 36, "3 eV": 30, "5 eV": 10}, "colour_CIELAB": {"L*": 83, "a*": 1, "b*": -3, "C*": 4}, "sunlight_absorbed_by_an_opaque_piece_percent": 34, "daylight_through_a_10_nm_film_percent": 11, "width_of_hyperbolic_range_eV": 0.0, "absorption_of_a_small_sphere_in_water_um2_per_um3": {"400 to 700 nm": 7.4, "700 to 1350 nm": 3.3}, "mean_interband_ε2_from_800_to_2500_nm": 55}, "structure": {"cell": {"a": 3.878, "c": 11.563}, "sites": [["Nb", "2g", 0, 0, 0.3264], ["Ir", "1c", 0.5, 0.5, 0], ["Ir", "2e", 0, 0.5, 0.5], ["Ir", "2h", 0.5, 0.5, 0.3327], ["Ir", "4i", 0, 0.5, 0.1648], ["Cu", "1a", 0, 0, 0]], "relaxed_in": "r²SCAN", "starting_structure": "a calculated one from the Alexandria database"}, "ground_state": {"method": "r²SCAN", "program": "dft", "energy_above_hull_meV_per_atom": 61, "magnetic_order": "none"}, "notes_on_the_results": {"notes": ["The free electrons' plasma energy is 4.93 eV (5.4 across c and 3.8 along c). The plasmon is given for light polarised across c, where the crystal conducts best. That polarisation's ε₁ first rises through zero at 1.69 eV, but with an ε₂ of 33 that is too damped to count as a plasmon. The lowest zero that is sharp, or has little loss, is the plasmon at 13.63 eV.", "For light polarised across c, the ε₂ of the transitions between bands is already over 1 at 0.3 eV, the lowest energy that is looked at, so no onset is given. A clear window, in which it stays under 1 just above the plasmon, is looked for only where the plasmon lies under 5 eV.", "The absorption of a small sphere of it in water has no strong, clear peak between 0.5 and 5 eV, but rises to 44 μm² per μm³ by 5 eV. The sphere's plasmon needs ε₁ near −3.5 and a small ε₂.", "From 0.90 eV to 1.69 eV, ε₁ is negative for one polarisation and positive for another. But to count as hyperbolic it has to be larger in size than ε₂ in both, and no such range is 0.05 eV wide. Within that stretch it comes nearest at 1.01 eV, where ε is −8.2 + 47i across c and 8.9 + 57i along c."]}, "run_times": {"this_property": ["r²SCAN single point with independent-particle optics (12 atoms, 384 k-points, 192-point k-mesh for the optics, 211 bands, k·p interpolation between the k-points): 3.6 min on 4 vCPUs (Intel Xeon)."]}}